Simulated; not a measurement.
{"formula": "Pb2Ti3O8", "space_group": "C2/m", "property": "point defect", "of": {"defect": "Nb on Ti's site", "site": ["Ti", "4h", 0, 0.2591, 0.5]}, "method": {"name": "HSE06 supercell at one k-point, with the atoms held where r²SCAN+rVV10 left them after a search in PBEsol, and corrected for its size", "program": "VASP 6.6.1, with our DFT code for the band gap and the permittivities, and pydefect 0.10.1 for the correction", "known_error": "Twenty donors' levels were 0.13 eV from measured ones on average, but the eight deeper than 0.1 eV were 0.3 off and the worst 1.2."}, "notes": ["Charges from +1 to −1 were calculated, in a supercell of 65 atoms whose images lie 9.7 Å apart. There, at one mean-value k-point, away from Γ, VASP relaxed eleven defect structures with PBEsol, and then, with r²SCAN+rVV10, the best at each charge that the defect held. A relaxation stops, often at its first step in the second functional, once it is predicted to gain under 4 meV more in the first or 8 meV in the second, and that gain is counted. One that runs out of steps may have up to 50 meV left. The size correction (after Kumagai and Oba) uses a static permittivity of 27 to 83 by axis. Of two sites it is on the one that is lowest at a charge of +1, by 0.04 eV in PBEsol. Its other charges were started only there, and on another site its levels may differ.", "Only the nearest neighbours are listed, so longer bonds may be left out.", "In such a compound of Pb and Ti, HSE06's gap may be too wide as well as too narrow, and the levels' depths err with it.", "The remaining notes are on the crystal's structure and ground state.", "The gap in r²SCAN+rVV10 is typically 20 to 30% too narrow, by our tests."], "caution": "Some of these results are doubtful; see the notes after them.", "values": {"host_band_gap_eV": 2.81, "stable_charges": [1, 0], "further_charges_may_be_stable": true, "transition_levels": [{"charges": "+1/0", "above_valence_band_eV": 2.29, "below_conduction_band_eV": 0.52}]}, "structure": {"cell": {"a": 12.214, "b": 5.999, "c": 5.133, "beta": 109.71}, "sites": [["Pb", "4i", 0.2933, 0, 0.8368], ["Ti", "2a", 0, 0, 0], ["Ti", "4h", 0, 0.2591, 0.5], ["O", "4i", 0.0874, 0, 0.3974], ["O", "4i", 0.4022, 0, 0.5365], ["O", "8j", 0.0905, 0.2273, 0.8908]], "relaxed_in": "r²SCAN+rVV10", "starting_structure": "a calculated one, made by putting other elements into a structure from the Materials Project or the Crystallography Open Database and relaxing it with the learned potential PET-OMat"}, "ground_state": {"method": "r²SCAN+rVV10", "program": "our DFT code", "energy_above_hull_meV_per_atom": 39, "magnetic_order": "none"}, "notes_on_the_results": {"notes": ["VASP then ran HSE06 on three of the defect's structures and on the perfect cell, with the atoms held. Those are the states that were stable in r²SCAN or might become so, with any other spin that lay lowest in PBEsol but that neither of the two could hold, and the hybrid hasn't tested any other charge. The valence-band top is the perfect cell's highest level, moved by r²SCAN's step from its k-point to the true top, and the gap of 2.8 eV is HSE06's by our DFT code. These values leave out spin–orbit coupling, which narrows the ground state's gap by 0.06 eV.", "As the Fermi level rises through the gap, the defect's charge goes from +1 to 0. (+1/0) lies 2.29 eV above the valence-band top and 0.52 eV below the conduction-band bottom. No negative state was found to be stable in the gap.", "Counting from the valence-band top, the study from r²SCAN+rVV10's energies, in the same gap, has (+1/0) at 2.16 eV.", "At a charge of +1, it has 6 O at 1.96 to 2.08 Å, where Ti had 6 O at 1.92 to 2.05 Å. At a charge of 0, with one unpaired electron and 87% of the atoms' spin on one Ti and one Nb, it has 6 O at 1.98 to 2.17 Å, where Ti had 6 O at 1.92 to 2.05 Å.", "Where Nb has a partly filled d or f shell, its levels are less sure, since its structures and spins come from semilocal functionals, and a hybrid too can misplace such a shell. At a charge of −1 the extra electrons spread widely from each of the search's usual starting structures that settled in PBEsol, whose conduction band lies too low. So four distorted starting structures were relaxed again at a k-point where that band lies 0.18 eV higher. None gave a settled structure with those electrons localised in the gap. A DX centre isn't ruled out."]}, "run_times": {"this_property": ["Our DFT code, r²SCAN single point, 2 runs (13 atoms): 8 s (60 k-points) and 14 s (240 k-points) on 4 vCPUs (Intel Xeon 6975P-C).", "Our DFT code, r²SCAN single point with band energies, 3 runs (13 atoms): from 10 s (60 k-points, bands at 10 k-points) to 32 s (60 k-points, bands at 116 k-points) on 4 vCPUs, summing to 56 s.", "Our DFT code, HSE06 single point (13 atoms, 60 k-points): 39 s on 16 vCPUs (AMD EPYC).", "Our DFT code, r²SCAN DFPT Γ-point phonons, permittivity and Born charges with their ground state (13 atoms, 84 k-points, further k-points of its own for the field's response): 1.9 min on 4 vCPUs (Intel Xeon Platinum 8488C).", "pydefect, finite-size charge corrections, 20 runs: 2 to 4 s each on 4 vCPUs (AMD EPYC), summing to 51 s.", "Its runs, timed or not, include those on the perfect crystal, and the semilocal search for the defect's structures."]}}